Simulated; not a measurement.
{"step": "H2O* + I* → HI* + OH*", "face": "PtSi(011)", "about": "Part of a network of reactions for the thermal atomic layer deposition of PtSi on itself. The slab was cut from the crystal at rev-vdW-DF2's lattice (a = 5.657, b = 3.626, c = 5.967 Å), and is 8.2 Å thick, with its lowest 50% of atoms held and Si outermost. In rev-vdW-DF2 it had the lowest surface energy of 37 endings of 9 low-index faces that aren't polar, each in its smallest cell, at chemical potentials midway between those of the film's equilibria with its two neighbouring solids. In rev-vdW-DF2's tests of this slab with Cl, CO and an adatom, a finer k-mesh than the energies' moved an energy of adsorption by up to 0.02 eV (1.4%), and more held layers by 0.11 eV (9.7%), where the percentages are of those energies' mean size.", "method": "Plane-wave PAW DFT in our DFT code. rev-vdW-DF2 made the structures and vibrations, from starts that learned potentials proposed, and r²SCAN+rVV10, optB88-vdW and RPBE are single points on those structures. optB88-vdW is close kin to rev-vdW-DF2, so their agreement shows little, and RPBE has no dispersion, so it binds large fragments too weakly. A star marks what is adsorbed. Each fragment is alone in its cell on a clean face, where a film that grows is crowded and rough. Energies are electronic, with no zero-point energy unless they say so. The slab is Pt48Si48, with its lowest 48 atoms held, in a cell of 1.58 nm² by 25 Å, with a dipole correction. Its k-mesh is 2×2 shifted for structures and 2×2 shifted for energies, which are extrapolated from a Gaussian smearing of 0.2 eV. Each energy had a search for lower electronic states. rev-vdW-DF2's also tested for a magnet, and the other methods have spin only where it found one. Wavenumbers are with the slab held still, so by the reduced mass the stretch of a bond to one of its atoms is too low, by up to about half where that atom is much the lighter. Reactants and products are each at their lowest found, and apart, from runs that aren't among those timed here. Atoms count as bonded within 1.22 times the sum of their covalent radii plus 0.1 Å, and hollows of different stacking aren't told apart.", "search": "The learned potential PET-MAD began 18 scans and 40 guesses with the bonds half made, and refined the lowest, which it also tried at 24 other places. Another learned potential climbed from 32 copies of the lowest tops. DFT tried 3 of the lowest paths, and a lower one may exist. Moves between sites and conformers are taken to be faster than the step. One calculator jumped between all these structures, which is the likely cause of any warning on its trajectory's energy.", "known_errors": ["Against 15 barriers of small molecules on Ru, Rh, Ir and NiAl, derived from measurements (three are those of functionals that match molecular beams, one of them RPBE), the mean absolute error was 0.41 eV (46% of the mean size) in rev-vdW-DF2, 0.50 (55%) in r²SCAN+rVV10, 0.35 (39%) in optB88-vdW and 0.16 (18%) in RPBE. On average rev-vdW-DF2 put the 7 from the gas 0.56 eV (77%) too low, the 5 splittings on the surface 0.29 eV (31%) too low and the 3 recombinations 0.28 eV (22%) too high. In rev-vdW-DF2, 29 differences between them of over 0.2 eV (0.87 on average) were 58% off, and 86% had the right sign. So rev-vdW-DF2 missed our pass mark (0.2 eV and 25%, with differences under 50% off and 85% right in sign). RPBE met it. Trends between faces are barely tested. No measured case had a halogen, a precursor or a large ligand, or was on Mo or a silicide.", "A random 162 steps were searched again on PET-MAD alone, about three times as hard and from another seed. In rev-vdW-DF2 its top was over 0.1 eV lower (about 14% of a typical barrier) in 24, and that much higher in 11. Only 10 of the lower ones were converged saddles that lead to the products, and those were at most 0.5 eV lower.", "As a test of the program alone, VASP made r²SCAN+rVV10 single points on the same structures for 1099 steps of smaller fragments without spin. Its barriers differed from our DFT code's by a mean 0.004 eV (0.6% of their mean size), and by at most 0.03."], "outcome": "The top is a saddle that was converged on DFT's forces, with a negative curvature along its mode. DFT relaxations from its two sides gave the structures before and after it. Those could stop at 0.05 eV/Å, so either may be a shelf and no true minimum.", "top_above_the_reactants_eV": {"rev-vdW-DF2": 0.42, "r²SCAN+rVV10": 0.54, "optB88-vdW": 0.38, "RPBE": 0.62, "range": "0.24 eV, 49% of their mean size (0.16 eV without RPBE)"}, "reaction_energy_eV": {"rev-vdW-DF2": 0.38, "r²SCAN+rVV10": 0.49, "optB88-vdW": 0.29, "RPBE": 0.35, "range": "0.20 eV, 53% of their mean size (0.20 eV without RPBE)", "signs": "agree"}, "rates": {"about": "By transition-state theory, at kT/h over the highest in free energy of the top and the two sides, with no tunnelling, diffusion or count of equivalent paths. Where two fragments meet, a constant is per site, and is to be multiplied by both coverages. The adsorbate's atoms vibrate harmonically on a rigid slab, with imaginary modes and those under 50 cm⁻¹ raised to that, which understates the entropy of what is loosely bound.", "°C": [200, 300, 400], "forward": {"rev-vdW-DF2_zero_point_change_to_the_top_eV": -0.16, "rev-vdW-DF2_prefactor_over_the_top_at_300_°C_per_s": "1.7e+12", "log10_rate_constant_per_s": {"rev-vdW-DF2": [9.4, 9.9, 10.3], "r²SCAN+rVV10": [8.2, 8.9, 9.4], "optB88-vdW": [9.8, 10.2, 10.6], "RPBE": [7.3, 8.2, 8.8], "range": [2.5, 2.0, 1.8], "range_without_RPBE": [1.6, 1.3, 1.2]}}, "backward": {"rev-vdW-DF2_zero_point_change_to_the_top_eV": -0.01, "rev-vdW-DF2_prefactor_over_the_top_at_300_°C_per_s": "3.6e+11", "log10_rate_constant_per_s": {"rev-vdW-DF2": [11.2, 11.2, 11.2], "r²SCAN+rVV10": [11.2, 11.3, 11.3], "optB88-vdW": [10.7, 10.8, 10.9], "RPBE": [8.8, 9.3, 9.6], "range": [2.4, 2.0, 1.7], "range_without_RPBE": [0.5, 0.5, 0.4]}}}, "in_rev-vdW-DF2": {"apart": {"H2O*": "O to 1 Si", "I*": "I to 1 Si", "HI*": "no bond to the slab", "OH*": "O to 1 Si"}, "along_the_path": {"before": {"eV_against_the_top_on_the_structures_mesh": -0.17, "parting_O1–H2_Å": 1.04, "forming_H2–I4_Å": 2.23, "bonded": "O to 1 Si; I to 1 Pt"}, "top": {"eV_against_the_top_on_the_structures_mesh": 0.0, "parting_O1–H2_Å": 1.44, "forming_H2–I4_Å": 1.76, "bonded": "O to 1 Si"}, "after": {"eV_against_the_top_on_the_structures_mesh": -0.08, "parting_O1–H2_Å": 1.97, "forming_H2–I4_Å": 1.65, "bonded": "O to 1 Si"}}, "at_the_top": {"bonds_to_the_slab_Å": {"O1–Si(s)": [1.72]}, "own_bonds_Å": {"O1–H3": 0.98, "H2–I4": 1.76}, "bader_charge_e": -0.65, "bader_charges_e": {"O1": -1.32, "H2": 0.24, "H3": 0.59, "I4": -0.15}, "work_function_eV": {"clean": 5.07, "with_it": 4.89}, "largest_move_of_a_slab_atom_Å": 0.13, "wavenumbers_cm-1": "184i 25 44 76 130 278 476 626 709 940 1129 3625", "structure_Å": "O1 0.00 0.00 1.59; H2 0.10 -1.36 2.06; H3 0.70 0.59 1.93; I4 0.06 -3.11 2.17; Si(s) -0.26 0.10 -0.11"}}, "run_times": ["a search for a fragment's poses with the learned potential PET-MAD (99 atoms): 636 s on 16 vCPUs (Intel Xeon).", "a search for a step's saddles with the learned potential PET-MAD (100 atoms): 1,667 s on 16 vCPUs (AMD EPYC).", "rev-vdW-DF2 search for a saddle and its ends in our DFT code, with the learned potential PET-MAD choosing the steps, 2 runs (100 atoms): 534 to 4,766 s each on 16 vCPUs (AMD EPYC, Intel Xeon).", "rev-vdW-DF2 relaxation of a slab in our DFT code (96 atoms): 43 s on 16 vCPUs (AMD EPYC).", "rev-vdW-DF2 single point on a slab in our DFT code, with a search for lower electronic states, 3 runs (96 to 100 atoms): 25 to 361 s each on 16 vCPUs (AMD EPYC).", "r²SCAN+rVV10 single point on a slab in our DFT code, with a search for lower electronic states, 2 runs (96 to 100 atoms): 137 to 272 s each on 16 vCPUs (AMD EPYC).", "optB88-vdW single point on a slab in our DFT code, with a search for lower electronic states, 2 runs (96 to 100 atoms): 42 to 61 s each on 16 vCPUs (AMD EPYC).", "RPBE single point on a slab in our DFT code, with a search for lower electronic states, 2 runs (96 to 100 atoms): 25 to 101 s each on 16 vCPUs (AMD EPYC, Intel Xeon).", "searches for saddles and their ends with a learned potential, and not DFT (100 atoms): 33 s on one shared H100.", "rev-vdW-DF2 force constants of an adsorbate by finite differences in our DFT code (100 atoms): 1,644 s on 16 vCPUs (Intel Xeon)."]}